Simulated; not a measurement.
{"series": "Gases splitting across Si–F in fluorosilicate glass (SiOF) with 7% F", "what_changes": "the gas", "about": "These values are gathered from the members' own records, and the series may have further members that aren't given here. A pair of members is compared in the methods that have both. The methods disagree on it if two put it in opposite orders, each by more than any stated margin, and it's otherwise too close to tell if one is within that margin. Signs are counted likewise. A percentage is null where the mean size is within the margin. Agreement between methods doesn't show that they're right.", "quantities": [{"quantity": "the lowest top over the free gas, in eV", "methods_and_checks": ["Plane-wave PAW DFT in VASP 6.6.1, at Γ, in periodic amorphous cells with no surface, which a learned potential quenched or annealed and DFT relaxed. The learned potential PET-MAD searched the bonds, and r²SCAN+rVV10 repeated a few. The other methods are single points at its structures. A molecule H–Y splits across a bond M–X, to give M–Y and X–H. It reacts, with no second one to help it, and energies have no zero-point term. A top is a path's highest saddle, and its barrier counts from the lowest minimum found before it, inside the film. A lowest value is among the few bonds that DFT repeated, and a typical one is a mean over about three near the potential's median. Energies over the free gas include the strain of making room in a cell of fixed volume, which a surface would spare, and which can outweigh the bonds' own energies in a dense film or for a large molecule. At a metal, Y usually ends among several cations, of which M is only one and needn't be the nearest, so a film's different bonds can give much the same products. In a silicate X may have no second Si, so that the reaction there cuts no bridge between two Si. These reactions missed our thin check against measurements: the lowest energies of reaction were about 1.1 eV (530%) too low, the measured ones lay between our lowest and typical ones, and one of three orders was wrong. In small molecules all four functionals put such tops about 0.2 eV (15%) under CCSD(T)'s, so their agreement doesn't bound the error. A typical value is also unsure by about 0.2 eV (11 to 27%), from the choice of bonds. In films with a metal, a harder search moved values by up to 0.4 eV (about half their size), and a large molecule's typical ones by far more."], "members": [{"member": "H₂", "r²SCAN+rVV10": 2.45, "r²SCAN": 2.56, "rev-vdW-DF2": 2.35, "PBE0-D3(BJ)": 2.48}, {"member": "NH₃", "r²SCAN+rVV10": 0.45, "r²SCAN": 0.69, "rev-vdW-DF2": 0.4, "PBE0-D3(BJ)": 0.54}, {"member": "H₂O", "r²SCAN+rVV10": 0.62, "r²SCAN": 0.82, "rev-vdW-DF2": 0.62, "PBE0-D3(BJ)": 0.78}, {"member": "HF", "r²SCAN+rVV10": 0.95, "r²SCAN": 1.11, "rev-vdW-DF2": 0.95, "PBE0-D3(BJ)": 1.17}, {"member": "H₂S", "r²SCAN+rVV10": 1.46, "r²SCAN": 1.75, "rev-vdW-DF2": 1.29, "PBE0-D3(BJ)": 1.52}, {"member": "HCl", "r²SCAN+rVV10": 1.38, "r²SCAN": 1.67, "rev-vdW-DF2": 1.34, "PBE0-D3(BJ)": 1.51}, {"member": "HBr", "r²SCAN+rVV10": 1.39, "r²SCAN": 1.66, "rev-vdW-DF2": 1.3, "PBE0-D3(BJ)": 1.43}], "agreement": {"margin": 0.1, "all methods": {"on_each_member's_sign": {"agree": 7, "disagree": 0}, "on_each_pair's_order": {"agree": 18, "disagree": 0, "too_close_to_tell": 3}}, "r²SCAN against r²SCAN+rVV10": {"on_each_member's_sign": {"agree": 7, "disagree": 0}, "on_each_pair's_order": {"agree": 18, "disagree": 0, "too_close_to_tell": 3}, "mean_difference": 0.223, "mean_absolute_difference_as_percent_of_the_mean_size": 17.9, "mean_absolute_difference_in_changes_between_members_as_percent_of_their_mean_size": 10.7}, "rev-vdW-DF2 against r²SCAN+rVV10": {"on_each_member's_sign": {"agree": 7, "disagree": 0}, "on_each_pair's_order": {"agree": 18, "disagree": 0, "too_close_to_tell": 3}, "mean_difference": -0.0643, "mean_absolute_difference_as_percent_of_the_mean_size": 5.2, "mean_absolute_difference_in_changes_between_members_as_percent_of_their_mean_size": 9.4}, "PBE0-D3(BJ) against r²SCAN+rVV10": {"on_each_member's_sign": {"agree": 7, "disagree": 0}, "on_each_pair's_order": {"agree": 18, "disagree": 0, "too_close_to_tell": 3}, "mean_difference": 0.104, "mean_absolute_difference_as_percent_of_the_mean_size": 8.4, "mean_absolute_difference_in_changes_between_members_as_percent_of_their_mean_size": 10.8}}}, {"quantity": "the barrier at the bond with the lowest top, in eV", "methods_and_checks": ["Plane-wave PAW DFT in VASP 6.6.1, at Γ, in periodic amorphous cells with no surface, which a learned potential quenched or annealed and DFT relaxed. The learned potential PET-MAD searched the bonds, and r²SCAN+rVV10 repeated a few. The other methods are single points at its structures. A molecule H–Y splits across a bond M–X, to give M–Y and X–H. It reacts, with no second one to help it, and energies have no zero-point term. A top is a path's highest saddle, and its barrier counts from the lowest minimum found before it, inside the film. A lowest value is among the few bonds that DFT repeated, and a typical one is a mean over about three near the potential's median. Energies over the free gas include the strain of making room in a cell of fixed volume, which a surface would spare, and which can outweigh the bonds' own energies in a dense film or for a large molecule. At a metal, Y usually ends among several cations, of which M is only one and needn't be the nearest, so a film's different bonds can give much the same products. In a silicate X may have no second Si, so that the reaction there cuts no bridge between two Si. These reactions missed our thin check against measurements: the lowest energies of reaction were about 1.1 eV (530%) too low, the measured ones lay between our lowest and typical ones, and one of three orders was wrong. In small molecules all four functionals put such tops about 0.2 eV (15%) under CCSD(T)'s, so their agreement doesn't bound the error. A typical value is also unsure by about 0.2 eV (11 to 27%), from the choice of bonds. In films with a metal, a harder search moved values by up to 0.4 eV (about half their size), and a large molecule's typical ones by far more."], "members": [{"member": "H₂", "r²SCAN+rVV10": 2.58, "r²SCAN": 2.6, "rev-vdW-DF2": 2.48, "PBE0-D3(BJ)": 2.62}, {"member": "NH₃", "r²SCAN": 0.69, "rev-vdW-DF2": 0.53, "PBE0-D3(BJ)": 0.72}, {"member": "H₂O", "r²SCAN+rVV10": 1.16, "r²SCAN": 1.19, "rev-vdW-DF2": 1.1, "PBE0-D3(BJ)": 1.22}, {"member": "HF", "r²SCAN+rVV10": 1.43, "r²SCAN": 1.44, "rev-vdW-DF2": 1.28, "PBE0-D3(BJ)": 1.5}, {"member": "H₂S", "r²SCAN+rVV10": 1.86, "r²SCAN": 1.9, "rev-vdW-DF2": 1.67, "PBE0-D3(BJ)": 1.94}, {"member": "HCl", "r²SCAN+rVV10": 1.65, "r²SCAN": 1.65, "rev-vdW-DF2": 1.54, "PBE0-D3(BJ)": 1.7}, {"member": "HBr", "r²SCAN+rVV10": 1.81, "r²SCAN": 1.85, "rev-vdW-DF2": 1.71, "PBE0-D3(BJ)": 1.89}]}, {"quantity": "the lowest energy of reaction, in eV", "methods_and_checks": ["Plane-wave PAW DFT in VASP 6.6.1, at Γ, in periodic amorphous cells with no surface, which a learned potential quenched or annealed and DFT relaxed. The learned potential PET-MAD searched the bonds, and r²SCAN+rVV10 repeated a few. The other methods are single points at its structures. A molecule H–Y splits across a bond M–X, to give M–Y and X–H. It reacts, with no second one to help it, and energies have no zero-point term. A top is a path's highest saddle, and its barrier counts from the lowest minimum found before it, inside the film. A lowest value is among the few bonds that DFT repeated, and a typical one is a mean over about three near the potential's median. Energies over the free gas include the strain of making room in a cell of fixed volume, which a surface would spare, and which can outweigh the bonds' own energies in a dense film or for a large molecule. At a metal, Y usually ends among several cations, of which M is only one and needn't be the nearest, so a film's different bonds can give much the same products. In a silicate X may have no second Si, so that the reaction there cuts no bridge between two Si. These reactions missed our thin check against measurements: the lowest energies of reaction were about 1.1 eV (530%) too low, the measured ones lay between our lowest and typical ones, and one of three orders was wrong. In small molecules all four functionals put such tops about 0.2 eV (15%) under CCSD(T)'s, so their agreement doesn't bound the error. A typical value is also unsure by about 0.2 eV (11 to 27%), from the choice of bonds. In films with a metal, a harder search moved values by up to 0.4 eV (about half their size), and a large molecule's typical ones by far more."], "members": [{"member": "H₂", "r²SCAN+rVV10": 1.44, "r²SCAN": 1.38, "rev-vdW-DF2": 1.25, "PBE0-D3(BJ)": 1.18}, {"member": "NH₃", "r²SCAN+rVV10": 0.7, "r²SCAN": 0.81, "rev-vdW-DF2": 0.64, "PBE0-D3(BJ)": 0.59}, {"member": "H₂O", "r²SCAN+rVV10": 0.25, "r²SCAN": 0.29, "rev-vdW-DF2": 0.21, "PBE0-D3(BJ)": 0.22}, {"member": "HF", "note": "This is an exchange, so its energy is only that of the film's ending in another form.", "r²SCAN+rVV10": 0.0, "r²SCAN": 0.0, "rev-vdW-DF2": 0.0, "PBE0-D3(BJ)": 0.0}, {"member": "H₂S", "r²SCAN+rVV10": 0.79, "r²SCAN": 0.94, "rev-vdW-DF2": 0.66, "PBE0-D3(BJ)": 0.63}, {"member": "HCl", "r²SCAN+rVV10": 0.46, "r²SCAN": 0.56, "rev-vdW-DF2": 0.37, "PBE0-D3(BJ)": 0.35}, {"member": "HBr", "r²SCAN+rVV10": 0.49, "r²SCAN": 0.63, "rev-vdW-DF2": 0.39, "PBE0-D3(BJ)": 0.33}], "agreement": {"margin": 0.1, "all methods": {"on_each_member's_sign": {"agree": 6, "disagree": 0, "too_close_to_tell": 1}, "on_each_pair's_order": {"agree": 19, "disagree": 0, "too_close_to_tell": 2}}, "r²SCAN against r²SCAN+rVV10": {"on_each_member's_sign": {"agree": 6, "disagree": 0, "too_close_to_tell": 1}, "on_each_pair's_order": {"agree": 19, "disagree": 0, "too_close_to_tell": 2}, "mean_difference": 0.0686, "mean_absolute_difference_as_percent_of_the_mean_size": 14.5, "mean_absolute_difference_in_changes_between_members_as_percent_of_their_mean_size": 17.4}, "rev-vdW-DF2 against r²SCAN+rVV10": {"on_each_member's_sign": {"agree": 6, "disagree": 0, "too_close_to_tell": 1}, "on_each_pair's_order": {"agree": 19, "disagree": 0, "too_close_to_tell": 2}, "mean_difference": -0.0871, "mean_absolute_difference_as_percent_of_the_mean_size": 14.8, "mean_absolute_difference_in_changes_between_members_as_percent_of_their_mean_size": 14.0}, "PBE0-D3(BJ) against r²SCAN+rVV10": {"on_each_member's_sign": {"agree": 6, "disagree": 0, "too_close_to_tell": 1}, "on_each_pair's_order": {"agree": 19, "disagree": 0, "too_close_to_tell": 2}, "mean_difference": -0.119, "mean_absolute_difference_as_percent_of_the_mean_size": 20.1, "mean_absolute_difference_in_changes_between_members_as_percent_of_their_mean_size": 19.3}}}, {"quantity": "a typical top over the free gas, in eV", "methods_and_checks": ["Plane-wave PAW DFT in VASP 6.6.1, at Γ, in periodic amorphous cells with no surface, which a learned potential quenched or annealed and DFT relaxed. The learned potential PET-MAD searched the bonds, and r²SCAN+rVV10 repeated a few. The other methods are single points at its structures. A molecule H–Y splits across a bond M–X, to give M–Y and X–H. It reacts, with no second one to help it, and energies have no zero-point term. A top is a path's highest saddle, and its barrier counts from the lowest minimum found before it, inside the film. A lowest value is among the few bonds that DFT repeated, and a typical one is a mean over about three near the potential's median. Energies over the free gas include the strain of making room in a cell of fixed volume, which a surface would spare, and which can outweigh the bonds' own energies in a dense film or for a large molecule. At a metal, Y usually ends among several cations, of which M is only one and needn't be the nearest, so a film's different bonds can give much the same products. In a silicate X may have no second Si, so that the reaction there cuts no bridge between two Si. These reactions missed our thin check against measurements: the lowest energies of reaction were about 1.1 eV (530%) too low, the measured ones lay between our lowest and typical ones, and one of three orders was wrong. In small molecules all four functionals put such tops about 0.2 eV (15%) under CCSD(T)'s, so their agreement doesn't bound the error. A typical value is also unsure by about 0.2 eV (11 to 27%), from the choice of bonds. In films with a metal, a harder search moved values by up to 0.4 eV (about half their size), and a large molecule's typical ones by far more."], "members": [{"member": "H₂", "note": "It's over 3 bonds.", "r²SCAN+rVV10": 2.57, "r²SCAN": 2.66, "rev-vdW-DF2": 2.47, "PBE0-D3(BJ)": 2.57}, {"member": "NH₃", "note": "It's over 3 bonds.", "r²SCAN+rVV10": 0.83, "r²SCAN": 1.06, "rev-vdW-DF2": 0.78, "PBE0-D3(BJ)": 0.9}, {"member": "H₂O", "note": "It's over 3 bonds.", "r²SCAN+rVV10": 0.87, "r²SCAN": 1.07, "rev-vdW-DF2": 0.87, "PBE0-D3(BJ)": 1.02}, {"member": "HF", "note": "It's over 3 bonds.", "r²SCAN+rVV10": 1.11, "r²SCAN": 1.27, "rev-vdW-DF2": 1.14, "PBE0-D3(BJ)": 1.3}, {"member": "H₂S", "note": "It's over 3 bonds.", "r²SCAN+rVV10": 1.74, "r²SCAN": 2.08, "rev-vdW-DF2": 1.64, "PBE0-D3(BJ)": 1.8}, {"member": "HCl", "note": "It's over 3 bonds.", "r²SCAN+rVV10": 1.55, "r²SCAN": 1.83, "rev-vdW-DF2": 1.51, "PBE0-D3(BJ)": 1.65}, {"member": "HBr", "note": "It's over 3 bonds.", "r²SCAN+rVV10": 1.62, "r²SCAN": 1.95, "rev-vdW-DF2": 1.58, "PBE0-D3(BJ)": 1.69}], "agreement": {"margin": 0.1, "all methods": {"on_each_member's_sign": {"agree": 7, "disagree": 0}, "on_each_pair's_order": {"agree": 18, "disagree": 0, "too_close_to_tell": 3}}, "r²SCAN against r²SCAN+rVV10": {"on_each_member's_sign": {"agree": 7, "disagree": 0}, "on_each_pair's_order": {"agree": 19, "disagree": 0, "too_close_to_tell": 2}, "mean_difference": 0.233, "mean_absolute_difference_as_percent_of_the_mean_size": 15.8, "mean_absolute_difference_in_changes_between_members_as_percent_of_their_mean_size": 15.7}, "rev-vdW-DF2 against r²SCAN+rVV10": {"on_each_member's_sign": {"agree": 7, "disagree": 0}, "on_each_pair's_order": {"agree": 18, "disagree": 0, "too_close_to_tell": 3}, "mean_difference": -0.0429, "mean_absolute_difference_as_percent_of_the_mean_size": 3.5, "mean_absolute_difference_in_changes_between_members_as_percent_of_their_mean_size": 8.0}, "PBE0-D3(BJ) against r²SCAN+rVV10": {"on_each_member's_sign": {"agree": 7, "disagree": 0}, "on_each_pair's_order": {"agree": 19, "disagree": 0, "too_close_to_tell": 2}, "mean_difference": 0.0914, "mean_absolute_difference_as_percent_of_the_mean_size": 6.2, "mean_absolute_difference_in_changes_between_members_as_percent_of_their_mean_size": 10.4}}}, {"quantity": "a typical barrier, in eV", "methods_and_checks": ["Plane-wave PAW DFT in VASP 6.6.1, at Γ, in periodic amorphous cells with no surface, which a learned potential quenched or annealed and DFT relaxed. The learned potential PET-MAD searched the bonds, and r²SCAN+rVV10 repeated a few. The other methods are single points at its structures. A molecule H–Y splits across a bond M–X, to give M–Y and X–H. It reacts, with no second one to help it, and energies have no zero-point term. A top is a path's highest saddle, and its barrier counts from the lowest minimum found before it, inside the film. A lowest value is among the few bonds that DFT repeated, and a typical one is a mean over about three near the potential's median. Energies over the free gas include the strain of making room in a cell of fixed volume, which a surface would spare, and which can outweigh the bonds' own energies in a dense film or for a large molecule. At a metal, Y usually ends among several cations, of which M is only one and needn't be the nearest, so a film's different bonds can give much the same products. In a silicate X may have no second Si, so that the reaction there cuts no bridge between two Si. These reactions missed our thin check against measurements: the lowest energies of reaction were about 1.1 eV (530%) too low, the measured ones lay between our lowest and typical ones, and one of three orders was wrong. In small molecules all four functionals put such tops about 0.2 eV (15%) under CCSD(T)'s, so their agreement doesn't bound the error. A typical value is also unsure by about 0.2 eV (11 to 27%), from the choice of bonds. In films with a metal, a harder search moved values by up to 0.4 eV (about half their size), and a large molecule's typical ones by far more."], "members": [{"member": "H₂", "note": "It's over 3 bonds.", "r²SCAN+rVV10": 2.68, "r²SCAN": 2.69, "rev-vdW-DF2": 2.58, "PBE0-D3(BJ)": 2.69}, {"member": "NH₃", "note": "It's over 3 bonds.", "r²SCAN+rVV10": 1.29, "r²SCAN": 1.31, "rev-vdW-DF2": 1.19, "PBE0-D3(BJ)": 1.31}, {"member": "H₂O", "note": "It's over 3 bonds.", "r²SCAN+rVV10": 1.36, "r²SCAN": 1.38, "rev-vdW-DF2": 1.27, "PBE0-D3(BJ)": 1.42}, {"member": "HF", "note": "It's over 3 bonds.", "r²SCAN+rVV10": 1.57, "r²SCAN": 1.59, "rev-vdW-DF2": 1.5, "PBE0-D3(BJ)": 1.64}, {"member": "H₂S", "note": "It's over 3 bonds.", "r²SCAN+rVV10": 1.81, "r²SCAN": 1.85, "rev-vdW-DF2": 1.65, "PBE0-D3(BJ)": 1.86}, {"member": "HCl", "note": "It's over 3 bonds.", "r²SCAN+rVV10": 1.92, "r²SCAN": 1.96, "rev-vdW-DF2": 1.83, "PBE0-D3(BJ)": 1.99}, {"member": "HBr", "note": "It's over 3 bonds.", "r²SCAN+rVV10": 1.94, "r²SCAN": 1.97, "rev-vdW-DF2": 1.85, "PBE0-D3(BJ)": 2.0}], "agreement": {"margin": 0.1, "all methods": {"on_each_member's_sign": {"agree": 7, "disagree": 0}, "on_each_pair's_order": {"agree": 19, "disagree": 0, "too_close_to_tell": 2}}, "r²SCAN against r²SCAN+rVV10": {"on_each_member's_sign": {"agree": 7, "disagree": 0}, "on_each_pair's_order": {"agree": 19, "disagree": 0, "too_close_to_tell": 2}, "mean_difference": 0.0257, "mean_absolute_difference_as_percent_of_the_mean_size": 1.4, "mean_absolute_difference_in_changes_between_members_as_percent_of_their_mean_size": 2.5}, "rev-vdW-DF2 against r²SCAN+rVV10": {"on_each_member's_sign": {"agree": 7, "disagree": 0}, "on_each_pair's_order": {"agree": 19, "disagree": 0, "too_close_to_tell": 2}, "mean_difference": -0.1, "mean_absolute_difference_as_percent_of_the_mean_size": 5.6, "mean_absolute_difference_in_changes_between_members_as_percent_of_their_mean_size": 5.3}, "PBE0-D3(BJ) against r²SCAN+rVV10": {"on_each_member's_sign": {"agree": 7, "disagree": 0}, "on_each_pair's_order": {"agree": 19, "disagree": 0, "too_close_to_tell": 2}, "mean_difference": 0.0486, "mean_absolute_difference_as_percent_of_the_mean_size": 2.7, "mean_absolute_difference_in_changes_between_members_as_percent_of_their_mean_size": 5.1}}}, {"quantity": "a typical energy of reaction, in eV", "methods_and_checks": ["Plane-wave PAW DFT in VASP 6.6.1, at Γ, in periodic amorphous cells with no surface, which a learned potential quenched or annealed and DFT relaxed. The learned potential PET-MAD searched the bonds, and r²SCAN+rVV10 repeated a few. The other methods are single points at its structures. A molecule H–Y splits across a bond M–X, to give M–Y and X–H. It reacts, with no second one to help it, and energies have no zero-point term. A top is a path's highest saddle, and its barrier counts from the lowest minimum found before it, inside the film. A lowest value is among the few bonds that DFT repeated, and a typical one is a mean over about three near the potential's median. Energies over the free gas include the strain of making room in a cell of fixed volume, which a surface would spare, and which can outweigh the bonds' own energies in a dense film or for a large molecule. At a metal, Y usually ends among several cations, of which M is only one and needn't be the nearest, so a film's different bonds can give much the same products. In a silicate X may have no second Si, so that the reaction there cuts no bridge between two Si. These reactions missed our thin check against measurements: the lowest energies of reaction were about 1.1 eV (530%) too low, the measured ones lay between our lowest and typical ones, and one of three orders was wrong. In small molecules all four functionals put such tops about 0.2 eV (15%) under CCSD(T)'s, so their agreement doesn't bound the error. A typical value is also unsure by about 0.2 eV (11 to 27%), from the choice of bonds. In films with a metal, a harder search moved values by up to 0.4 eV (about half their size), and a large molecule's typical ones by far more."], "members": [{"member": "H₂", "note": "It's over 3 bonds.", "r²SCAN+rVV10": 1.49, "r²SCAN": 1.45, "rev-vdW-DF2": 1.32, "PBE0-D3(BJ)": 1.28}, {"member": "NH₃", "note": "It's over 3 bonds.", "r²SCAN+rVV10": 0.78, "r²SCAN": 0.87, "rev-vdW-DF2": 0.7}, {"member": "H₂O", "note": "It's over 3 bonds.", "r²SCAN+rVV10": 0.31, "r²SCAN": 0.36, "rev-vdW-DF2": 0.28, "PBE0-D3(BJ)": 0.28}, {"member": "HF", "note": "It's over 3 bonds. This is an exchange, so its energy is only that of the film's ending in another form.", "r²SCAN+rVV10": 0.0, "r²SCAN": 0.0, "rev-vdW-DF2": 0.0, "PBE0-D3(BJ)": 0.0}, {"member": "H₂S", "note": "It's over 3 bonds.", "r²SCAN+rVV10": 1.03, "r²SCAN": 1.21, "rev-vdW-DF2": 0.92, "PBE0-D3(BJ)": 0.85}, {"member": "HCl", "note": "It's over 3 bonds.", "r²SCAN+rVV10": 0.63, "r²SCAN": 0.76, "rev-vdW-DF2": 0.58, "PBE0-D3(BJ)": 0.52}, {"member": "HBr", "note": "It's over 3 bonds.", "r²SCAN+rVV10": 0.78, "r²SCAN": 0.96, "rev-vdW-DF2": 0.7, "PBE0-D3(BJ)": 0.63}]}]}